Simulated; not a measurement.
{"formula": "ScVIr2Sb2", "space_group": "Pmn2_1", "property": "refractive index and optical absorption", "method": {"name": "r²SCAN by independent particles, moved to HSE06's gap, without excitons, local fields, phonons or spin–orbit coupling", "program": "dft", "known_error": "In our tests on 54 crystals with direct gaps over 1.2 eV, it missed the refractive index measured below the gap by 3% on average, while Abbe numbers were about a quarter too high, and absorption near the edge was often only half the measured."}, "notes": ["If p, d or f levels of Ir and Sb form a band edge, spin–orbit coupling mixes them, which can brighten a weak or forbidden transition, though not one that parity forbids, and can shrink the spread between polarisations.", "The onsets share the error of HSE06's gap. In our tests on nine compounds of Pd, Pt or Ir without moments, none an oxide, fluoride or chloride, HSE06 missed the measured gap by 0.3 eV on average, either way."], "caution": "The crystal's structure or ground state is in some doubt; see the notes after the results.", "values": {"refractive_index_at_long_wavelengths": 3.99, "electronic_permittivity": 15.9, "refractive_index_at_589_nm": 5.54, "refractive_index_at_589_nm_by_polarisation": {"along a": 5.7, "along b": 5.37, "along c": 5.56}, "birefringence_at_long_wavelengths": 0.024, "birefringence_at_589_nm": 0.332, "abbe_number": null, "onset_of_direct_absorption_at_1_per_μm_eV": 1.77, "onset_above_band_gap_eV": 0.83, "onset_of_direct_absorption_at_10_per_μm_eV": 2.01, "direct_absorption_at_589_nm_per_μm": 20, "efficiency_of_an_ideal_solar_cell_0.5_μm_thick_by_direct_absorption_percent": 12.8}, "structure": {"cell": {"a": 4.385, "b": 8.698, "c": 6.157}, "sites": [["Sc", "2a", 0, 0.1258, 0], ["V", "2a", 0, 0.6212, 0.0227], ["Ir", "2a", 0, 0.3887, 0.2795], ["Ir", "2a", 0, 0.8547, 0.2392], ["Sb", "2a", 0, 0.1217, 0.4952], ["Sb", "2a", 0, 0.6285, 0.531]], "relaxed_in": "r²SCAN", "starting_structure": "a calculated one from the Open Quantum Materials Database"}, "ground_state": {"method": "r²SCAN", "program": "dft", "energy_above_hull_meV_per_atom": 0, "magnetic_order": "none"}, "notes_on_the_results": {"notes": ["Every transition is moved up by 0.66 eV, which makes the least direct gap 1.39 eV, as in HSE06. The band gap in HSE06 is 0.93 eV, and without phonons nothing is absorbed between the two.", "The transition across r²SCAN's least direct gap, at Γ, is forbidden or nearly so: its Kane energy 2|p|²/m is under 0.01 eV. The first transition at that point whose mean Kane energy is 1 eV or more lies 1.74 eV higher.", "Direct absorption that is under 1 per μm, but can still matter in a thick piece, begins at the least direct gap of 1.39 eV.", "Some polarisation reaches 1 per μm at 1.71 eV, and at 1.85 eV all of them do, a spread of 0.14 eV. By axis, it is first reached at 1.71 eV along a, 1.82 eV along b and 1.85 eV along c.", "Up to 8 eV, the mean ε₂, smoothed by 0.1 eV, has a peak of 22 at 3.0 eV.", "Light of 589 nm lies above the direct gap, so the index there is the real part of a complex one, which we haven't tested and which can change fast with the wavelength. The mean index doesn't rise from 656 nm to 486, where it is 5.20 and 4.68, so it has no Abbe number.", "Sunlight (AM1.5G) offers 51.6 mA/cm² above the band gap of 0.93 eV, of which a film 500 nm thick on a mirror, with no reflection at its front, absorbs 22.3 by direct transitions. With only the radiative loss of a perfect absorber with that gap, a film's efficiency would be 12.8%. With so indirect a gap a real film also absorbs with a phonon's help, as silicon does, and could be far more efficient.", "Spin–orbit coupling, which is left out, narrows the band gap by 0.09 eV, but hardly changes the least direct one.", "The remaining notes are on the crystal's structure and ground state.", "In r²SCAN, a gap as narrow as this crystal's is often half the real one, or less."]}, "run_times": {"this_property": ["HSE06 single point with band energies (12 atoms, 90 k-points, bands at 9 k-points): 45 s on 16 vCPUs (AMD EPYC).", "r²SCAN single point with independent-particle optics (12 atoms, 140 k-points, 70-point k-mesh for the optics, 174 bands, k·p interpolation between the k-points): 2.1 min on 4 vCPUs (AMD EPYC).", "r²SCAN single point with independent-particle optics (12 atoms, 140 k-points, 1 k-point for the optics, 58 empty bands): 57 s on 4 vCPUs (AMD EPYC).", "Together these used 24 vCPU-minutes."]}}